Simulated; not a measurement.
{"formula": "Li4VF7", "space_group": "F-43m", "property": "refractive index and optical absorption", "method": {"name": "r²SCAN+U by independent particles, moved to HSE06's gap, without excitons, local fields, phonons or spin–orbit coupling", "program": "dft", "known_error": "We have no test on magnets, and in our tests on 54 other crystals with direct gaps over 1.2 eV, it missed the refractive index measured below the gap by 3% on average."}, "notes": ["In a magnet one shift for all transitions is crude, and those within an ion's own shell, which colour many such crystals, are missing. Its magnetic order, with its orbitals, has less symmetry than the given structure, and so adds to any difference between polarisations. Domains, or warmth, would average that part out.", "The onsets share the error of HSE06's gap. In our tests on 44 magnetic insulators of 3d metals, HSE06 missed the measured gap, mostly an edge of absorption, by 0.7 eV on average, and was usually too wide.", "The remaining notes are on the crystal's structure and ground state.", "In our tests on five chlorides and bromides, the gap in r²SCAN with a U was up to 1.5 eV too narrow. We have tested no fluoride, whose gap may be several eV too narrow.", "r²SCAN+U can choose the wrong magnetic order, or give one to a crystal that really has none."], "caution": "The crystal's structure or ground state is in some doubt; see the notes after the results.", "values": {"refractive_index_at_long_wavelengths": 1.38, "electronic_permittivity": 1.9, "refractive_index_at_589_nm": 1.39, "abbe_number": 77, "onset_of_direct_absorption_at_1_per_μm_eV": 3.83, "onset_above_band_gap_eV": 0.1, "onset_of_direct_absorption_at_10_per_μm_eV": 7.73, "direct_absorption_at_589_nm_per_μm": 0, "efficiency_of_an_ideal_solar_cell_0.5_μm_thick_by_direct_absorption_percent": 0.1}, "structure": {"cell": {"a": 8.28}, "sites": [["Li", "16e", 0.374, 0.374, 0.374], ["V", "4a", 0, 0, 0], ["F", "4c", 0.25, 0.25, 0.25], ["F", "24f", 0.237, 0, 0]], "relaxed_in": "r²SCAN+U (U = 1 eV on V)", "starting_structure": "a calculated one from the Materials Project"}, "ground_state": {"method": "r²SCAN+U", "program": "dft", "energy_above_hull_meV_per_atom": 32, "magnetic_order": "ferromagnetic", "kind_of_order_is_decided_in_this_method": false}, "notes_on_the_results": {"notes": ["Every transition is moved up by 1.85 eV, which makes the least direct gap 3.79 eV, as in HSE06. The band gap in HSE06 is 3.73 eV, and without phonons nothing is absorbed between the two.", "The transition across r²SCAN+U's least direct gap, at X, is forbidden or nearly so: its Kane energy 2|p|²/m is under 0.01 eV. No transition at that point up to 3.0 eV higher has a mean Kane energy of 1 eV.", "The polarisations' onsets lie close together: their spread, from where one reaches 1 per μm to where all do, is 0.01 eV.", "Up to 11 eV, the mean ε₂, smoothed by 0.1 eV, has peaks of 0.51 at 7.8 eV and 0.43 at 9.1 eV.", "The remaining notes are on the crystal's structure and ground state.", "The magnetic order is undecided, since the lowest states are too close to rank with confidence.", "The gap depends on the order: in r²SCAN+U and on the same k-points, another state, with opposed spins and no net moment, has a gap that is 0.05 eV wider."]}, "run_times": {"this_property": ["HSE06 single point (12 atoms, 4×4×4 k-mesh, spin-polarised): 2.5 min on 16 vCPUs (Intel Xeon).", "r²SCAN+U single point with independent-particle optics (12 atoms, 400 k-points, 76 bands, k·p interpolation between the k-points, spin-polarised): 73 s on 4 vCPUs (Intel Xeon).", "r²SCAN+U single point with independent-particle optics (12 atoms, 400 k-points, 1 k-point for the optics, 22 empty bands, spin-polarised): 60 s on 4 vCPUs (Intel Xeon).", "Together these used 48 vCPU-minutes."]}}